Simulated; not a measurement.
{"formula": "Al2Sn(BO3)2F2", "space_group": "I4_1/amd", "property": "point defect", "of": {"defect": "F vacancy"}, "method": {"name": "DD-RSH-CAM supercell at one k-point, with the atoms held where r²SCAN left them after a search in PBEsol, and corrected for its size", "program": "VASP 6.6.1, with our DFT code for the band gap and the permittivities, and pydefect 0.10.1 for the correction", "known_error": "Seven anion vacancies' levels were 0.2 eV from measured ones on average."}, "notes": ["Charges from +1 to −1 were calculated, in a supercell of 52 atoms whose images lie 9.8 Å apart. There, at one mean-value k-point, away from Γ, VASP relaxed seven defect structures with PBEsol, and then, with r²SCAN, the best at each charge that the defect held. A relaxation stops, often at its first step in the second functional, once it is predicted to gain under 4 meV more in the first or 8 meV in the second, and that gain is counted. One that runs out of steps may have up to 50 meV left. The size correction (after Kumagai and Oba) uses a static permittivity of 4.4 to 6.1 by axis.", "The remaining notes are on the crystal's structure and ground state.", "The gap in r²SCAN is typically 20 to 30% too narrow, by our tests."], "caution": "Some of these results are doubtful; see the notes after them.", "values": {"stable_charges": null, "transition_levels": null}, "structure": {"origin_choice": 2, "cell": {"a": 11.868, "c": 10.301}, "sites": [["Al", "16f", 0.1229, 0, 0], ["Sn", "8e", 0, 0.25, 0.1565], ["B", "16h", 0, 0.0851, 0.7761], ["O", "16h", 0, 0.0138, 0.8801], ["O", "32i", 0.0957, 0.1276, 0.72], ["F", "16g", 0.2294, 0.4794, 0.875]], "relaxed_in": "r²SCAN", "starting_structure": "a measured one from the Crystallography Open Database"}, "ground_state": {"method": "r²SCAN", "program": "our DFT code", "energy_above_hull_meV_per_atom": 0, "magnetic_order": "none"}, "notes_on_the_results": {"notes": ["VASP then ran DD-RSH-CAM on three of the defect's structures and on the perfect cell, with the atoms held. Those are the states that were stable in r²SCAN or might become so, and the hybrid hasn't tested any other charge. The valence-band top is the perfect cell's highest level, moved by r²SCAN's step from its k-point to the true top, and the gap of 7.4 eV is DD-RSH-CAM's by our DFT code. These values leave out spin–orbit coupling, which narrows the ground state's gap by 0.02 eV. DD-RSH-CAM's share of exact exchange falls from 100% at short range to 41% at long range, which is the inverse of the crystal's electronic permittivity, and is half way between at 0.4 Å.", "Its levels in DD-RSH-CAM aren't settled, since not every run finished soundly.", "Counting from the valence-band top, the study from r²SCAN's energies, in HSE06's gap of 5.3 eV, has (+1/0) at 3.98 eV; (0/−1) at 4.43 eV. That puts (+1/0) 1.35 eV and (0/−1) 0.90 eV below HSE06's conduction-band bottom.", "These further numbers aren't settled. By DD-RSH-CAM's own states, at +1 and −1, (+1/−1) lies 1.82 eV below the conduction-band bottom."]}, "run_times": {"this_property": ["Our DFT code, r²SCAN DFPT permittivity and Born charges with their ground state (52 atoms, 3×3×3 k-mesh, further k-points of its own for the field's response): 30 s on 16 vCPUs (AMD EPYC).", "Our DFT code, RPA@r²SCAN dielectric matrix at one q-point with its ground state (52 atoms, 1 k-point, 3,026 empty bands, 100 eV screening cutoff): 2.5 min on 16 vCPUs (AMD EPYC).", "Our DFT code, DD-RSH-CAM single point (52 atoms, 2×2×2 k-mesh): 2.9 min on 16 vCPUs (AMD EPYC).", "Our DFT code, r²SCAN single point (52 atoms, 3×3×3 k-mesh): 24 s on 4 vCPUs (AMD EPYC).", "Our DFT code, HSE06 single point (52 atoms, 2×2×2 k-mesh): 1.7 min on 16 vCPUs (AMD EPYC).", "Our DFT code, r²SCAN single point with band energies (52 atoms, 3×3×3 k-mesh, bands at 4 k-points): 11 s on 16 vCPUs (AMD EPYC).", "Our DFT code, r²SCAN DFPT Γ-point phonons, permittivity and Born charges with their ground state (52 atoms, 3×3×3 k-mesh, further k-points of its own for the field's response): 2.6 min on 16 vCPUs (AMD EPYC).", "pydefect, finite-size charge corrections, 8 runs: 2 to 3 s each on 4 vCPUs (AMD EPYC), summing to 22 s.", "Its runs, timed or not, include those on the perfect crystal, and the semilocal search for the defect's structures."]}}